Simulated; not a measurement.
{"formula": "NaNH2", "space_group": "Fddd", "property": "infrared spectrum", "method": {"name": "r²SCAN, from the harmonic vibrations at Γ and the Born charges", "program": "dft", "known_error": "In our tests of r²SCAN on 200 measured infrared and Raman lines of 41 crystals, half of the frequencies were within 1.6% and nine in ten within 7%, soft ones worst, but no intensity was compared with a measurement."}, "notes": ["By symmetry, the optical modes are 5Ag + 6B1g + 7B2g + 6B3g, seen in Raman spectra alone; 5B1u + 6B2u + 5B3u, seen in infrared spectra alone; and 5Au, seen in neither.", "The lines are at their harmonic, transverse frequencies. Stability away from Γ wasn't calculated. Only some are described one by one, mostly the strongest. Intensities are areas, averaged over directions and for a mole of the formula as it's written. A relative one has the largest as 100, and is null where symmetry forbids the line. Brackets give the direction of the field that is absorbed. Only the main shares of the kinetic energy are given. A line with no motion named may still stretch bonds.", "Harmonic stretches of bonds to H lie several per cent above the real ones.", "The remaining notes are on the crystal's structure and ground state.", "The gap in r²SCAN is typically 20 to 30% too narrow, by our tests."], "caution": "Some of these results are doubtful; see the notes after them.", "values": {"infrared_active_lines": 16, "strongest_line_cm-1": 262, "its_intensity_km_per_mol": 131, "total_intensity_km_per_mol": 649, "highest_polar_longitudinal_frequency_cm-1": 3449, "lines": [{"frequency_cm-1": 16, "symmetry": "B2g", "relative_intensity": null, "raman_active": true, "kinetic_energy": "H 46%, Na 33%, N 21%"}, {"frequency_cm-1": 262, "symmetry": "B2u (∥ b)", "relative_intensity": 100, "raman_active": false, "kinetic_energy": "N 47%, H 45%", "motion": "turns NH₂ groups"}, {"frequency_cm-1": 270, "symmetry": "B1u (∥ c)", "relative_intensity": 66, "raman_active": false, "kinetic_energy": "N 74%, Na 22%", "motion": "shifts NH₂ groups"}, {"frequency_cm-1": 272, "symmetry": "B3u (∥ a)", "relative_intensity": 73, "raman_active": false, "kinetic_energy": "N 49%, Na 44%", "motion": "shifts NH₂ groups"}, {"frequency_cm-1": 291, "symmetry": "B2u (∥ b)", "relative_intensity": 45, "raman_active": false, "kinetic_energy": "N 68%, Na 27%", "motion": "shifts NH₂ groups"}, {"frequency_cm-1": 316, "symmetry": "B1u (∥ c)", "relative_intensity": 67, "raman_active": false, "kinetic_energy": "H 73%, N 27%", "motion": "turns NH₂ groups"}, {"frequency_cm-1": 595, "symmetry": "B2u (∥ b)", "relative_intensity": 65, "raman_active": false, "kinetic_energy": "H 89%", "motion": "turns NH₂ groups"}, {"frequency_cm-1": 1525, "symmetry": "B3u (∥ a)", "relative_intensity": 22, "raman_active": false, "kinetic_energy": "H 92%", "motion": "bends NH₂ groups"}, {"frequency_cm-1": 3377, "symmetry": "B3u (∥ a)", "relative_intensity": 28, "raman_active": false, "kinetic_energy": "H 95%", "motion": "stretches N–H symmetrically"}, {"frequency_cm-1": 3457, "symmetry": "B1g", "relative_intensity": null, "raman_active": true, "kinetic_energy": "H 92%", "motion": "stretches N–H antisymmetrically"}], "all_absorbing_lines_cm-1": [70, 154, 182, 192, 262, 270, 272, 291, 316, 383, 545, 595, 1525, 3377, 3448, 3449], "their_relative_intensities": [0, 8, 4, 0, 100, 66, 73, 45, 67, 1, 2, 65, 22, 28, 11, 1]}, "structure": {"origin_choice": 2, "cell": {"a": 7.846, "b": 9.015, "c": 10.182}, "sites": [["Na", "16g", 0.125, 0.125, 0.2721], ["N", "16e", 0.3661, 0.125, 0.125], ["H", "32h", 0.051, 0.3399, 0.8039]], "relaxed_in": "r²SCAN", "starting_structure": "a measured one, of the deuterated compound, from the Crystallography Open Database"}, "ground_state": {"method": "r²SCAN", "program": "dft", "energy_above_hull_meV_per_atom": 0, "magnetic_order": "none"}, "notes_on_the_results": {"notes": ["The Born charges, as means over directions and each element's atoms, are 0.95 for Na, −1.08 for N and 0.06 for H.", "The lowest vibration at Γ, at 16 cm⁻¹, is too near zero to tell whether the crystal would distort."]}, "run_times": {"this_property": ["r²SCAN DFPT Γ-point phonons, permittivity and Born charges with their ground state (16 atoms, 105 k-points, 288-point k-mesh for the field's response in a reduced basis): 2.7 min on 16 vCPUs (Intel Xeon)."]}}